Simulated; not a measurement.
{"formula": "PbTi3O7", "space_group": "P2_1/m", "property": "doping limits", "method": {"name": "r²SCAN supercells of the charged native defects, at one k-point, corrected for their size, and set against HSE06's band edges", "program": "VASP 6.6.1, with our DFT code for the band edges and the permittivity, and pydefect 0.10.1 for the correction", "known_error": "Where two crystals' limits differed by 0.75 eV or more, the one with the lower value had reached the higher measured carrier density in 26 of 26 p-type pairs, mostly against three oxides, and 36 of 47 n-type ones, and in wide gaps the limits can be too hopeful by 0.7 eV or more."}, "notes": ["The limits are from vacancies of Pb, Ti and O; interstitial Pb, Ti and O; the antisites O on Ti, O on Pb, Ti on O, Ti on Pb, Pb on O and Pb on Ti. Of the sites of O, only three were calculated. Net charges are in brackets, with any spin. With its electrons paired, each is taken at its usual charges, or, if it has none, at growing charges of both signs, up to one that is too great for it, and beyond 4 only as far as its ions' full charges lead. Unpaired electrons are tried where one of those states has a level for them. A listed state needn't be the defect's stable one anywhere in the gap, and at a high charge may include carriers that the host traps beside it. The supercell has 88 atoms, and its images lie 10.1 Å apart. There, at one mean-value k-point, away from Γ, VASP relaxed 118 defect structures with PBEsol, and then, with r²SCAN, each defect's best at each charge that it held. A relaxation stops, often at its first step in the second functional, once it is predicted to gain under 4 meV more in the first or 8 meV in the second, and that gain is counted. One that runs out of steps may have up to 50 meV left. The size correction (after Kumagai and Oba) uses a static permittivity of 32 to 65 by axis.", "A limit is the Fermi level at which the first of these native defects costs nothing, and says nothing of whether a dopant dissolves or is shallow.", "The remaining notes are on the crystal's structure and ground state.", "The gap in r²SCAN is typically 20 to 30% too narrow, by our tests."], "structure": {"cell": {"a": 6.608, "b": 3.805, "c": 10.756, "beta": 98.2}, "sites": [["Pb", "2e", 0.0043, 0.25, 0.1503], ["Ti", "2e", 0.2537, 0.25, 0.6553], ["Ti", "2e", 0.5516, 0.25, 0.8986], ["Ti", "2e", 0.6942, 0.25, 0.5653], ["O", "2e", 0.2505, 0.25, 0.8237], ["O", "2e", 0.3556, 0.25, 0.4788], ["O", "2e", 0.4739, 0.25, 0.0732], ["O", "2e", 0.566, 0.25, 0.7143], ["O", "2e", 0.7444, 0.25, 0.383], ["O", "2e", 0.8324, 0.25, 0.9443], ["O", "2e", 0.9552, 0.25, 0.6291]], "relaxed_in": "r²SCAN", "starting_structure": "a calculated one from the Materials Project"}, "values": {"host_band_gap_eV": 3.31, "p_type_limit_above_valence_band_eV": 0.85, "n_type_limit_below_conduction_band_eV": 0.48, "growth_for_these_limits": "the best for each doping"}, "ground_state": {"method": "r²SCAN", "program": "our DFT code", "energy_above_hull_meV_per_atom": 0, "magnetic_order": "none"}, "notes_on_the_results": {"notes": ["Aligned by the mean electrostatic potential, HSE06's valence-band top lies 0.42 eV below r²SCAN's, and its conduction-band bottom 0.55 eV above r²SCAN's, whose gap is 2.35 eV with the supercell's settings. These values leave out spin–orbit coupling, which hardly changes the ground state's gap. HSE06 can make a gap this wide too narrow, and both limits too hopeful. In our tests the limits were up to 0.7 eV too hopeful in main-group oxides and nitrides, and the gaps fell shortest in salts, while those of titanates and a tantalate were about right. The chemical potentials are bounded by the crystal's competing phases, calculated in our DFT code with r²SCAN at 0 K, and by O₂ at 1000 K and 1 bar, with free energies from CODATA and the NIST-JANAF tables. Any lower form of its own formula is ignored.", "p-type limit: 0.85 eV, counted from the valence-band top into the gap. With the Fermi level there, interstitial Ti (4+) costs nothing. This is in the growth that favours p-type doping most, with chemical potentials, counted from the elements at 0 K, of −1.60 eV for Pb, −7.82 eV for Ti and −1.10 eV for O, in equilibrium with O₂ gas at 1000 K and 1 bar and solid PbTiO₃ from the Materials Project.", "In that growth, with the Fermi level at the valence-band top, the formation energies, in the order in which the donors would pin it, are −3.39 eV for interstitial Ti (4+), −1.58 eV for the O vacancy (2+), −1.27 eV for Ti on Pb (2+), −3.75 eV for Ti on O (6+), −2.21 eV for Pb on O (4+), −1.63 eV for Ti on O (5+, spin 1/2), −1.10 eV for interstitial Pb (4+), −0.19 eV for interstitial Pb (3+, spin 1/2), 0.24 eV for Pb on O (3+, spin 1/2), 0.72 eV for Ti on O (4+), 0.61 eV for interstitial Pb (2+), 3.37 eV for O on Pb (4+), 2.87 eV for O on Pb (3+, spin 1/2), 3.72 eV for Ti on O (3+, spin 3/2), 3.88 eV for Pb on O (2+), 4.51 eV for O on Pb (2+), 5.86 eV for O on Ti (2+), 6.51 eV for Ti on O (2+), 4.13 eV for O on Pb (+, spin 1/2) and 6.22 eV for O on Ti (+, spin 1/2). Where a defect costs more at a greater charge, by these energies it never takes that charge with the Fermi level in the gap. Interstitial Ti (4+) has 5 O at 1.84 to 2.07 Å, and 3 Pb atoms have moved 0.6 to 0.7 Å away from it.", "n-type limit: 0.48 eV, counted from the conduction-band bottom into the gap. With the Fermi level there, the Ti vacancy (4−) costs nothing. This is in the growth that favours n-type doping most, with chemical potentials, counted from the elements at 0 K, of 0.00 eV for Pb, −4.31 eV for Ti and −2.83 eV for O, in equilibrium with elemental Pb and solid TiO₂ from the Materials Project.", "In that growth, with the Fermi level at the conduction-band bottom, the formation energies, in the order in which the acceptors would pin it, are −1.92 eV for the Ti vacancy (4−), −0.73 eV for the Pb vacancy (2−), 0.10 eV for O on Pb (4−), 0.33 eV for interstitial O (2−), 0.70 eV for the Ti vacancy (3−, spin 1/2), 2.26 eV for O on Ti (4−), 1.25 eV for Pb on Ti (2−), 4.33 eV for O on Ti (3−, spin 1/2), 3.37 eV for O on Pb (2−), 2.47 eV for interstitial O (−, spin 1/2), 2.72 eV for Pb on Ti (−, spin 1/2), 7.19 eV for O on Ti (2−), 5.61 eV for O on Pb (−, spin 1/2), 7.04 eV for Ti on O (−, spin 1/2) and 8.83 eV for O on Ti (−, spin 1/2). Around the Ti vacancy (4−), its 6 nearest O (at first 1.81 to 2.10 Å away) move about 0.2 Å outwards.", "O on Ti (4+) and O on Ti (3+) are left out, since each doesn't hold that charge here, and takes electrons from the valence band or from distant atoms. O on Ti (6−), O on Ti (5−), Ti on O (2−), Ti on O (4−), Ti on O (3−), Pb on O (2−) and Pb on O (−) are left out, since each doesn't hold that charge here, and gives electrons to the conduction band or to distant atoms. Whether a defect holds a charge was tested only in PBEsol or r²SCAN, so a state that is left out might be held with the Fermi level between r²SCAN's band edge and HSE06's. The n-type limit lies beyond r²SCAN's own band edge, so such a state could pin the Fermi level sooner. A hole or an electron in a wide orbital that is made of a band's own states is taken to move with that band's edge from r²SCAN to HSE06. The formation energies above include that change, which is 0.84 eV for O on Pb (2+), 0.84 eV for O on Pb (4+), 1.09 eV for Pb on O (2+) and 0.55 eV for Ti on O (−, spin 1/2)."]}, "run_times": {"this_property": ["Our DFT code, r²SCAN single point (22 atoms, 36 k-points): 9 s on 4 vCPUs (AMD EPYC).", "Our DFT code, HSE06 single point with band energies (22 atoms, 36 k-points, bands at 5 k-points): 2.2 min on 16 vCPUs (AMD EPYC).", "Our DFT code, r²SCAN single point with band energies (22 atoms, 80 k-points, bands at 4 k-points): 13 s on 4 vCPUs (AMD EPYC).", "Our DFT code, r²SCAN DFPT Γ-point phonons, permittivity and Born charges with their ground state (22 atoms, 60 k-points, further k-points of its own for the field's response): 64 s on 16 vCPUs (AMD EPYC).", "pydefect, finite-size charge corrections, 155 runs: 2 to 4 s each on 4 vCPUs, summing to 6.2 min.", "Its runs, timed or not, include those on the perfect crystal, and any on an element, but not those behind its hull of competing phases."]}}